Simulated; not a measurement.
{"formula": "La8RhZn2", "space_group": "C2/m", "property": "plasma frequency and Fermi velocity", "method": {"name": "r²SCAN", "program": "The DFT code and BoltzTraP2 26.3.1", "known_error": "In our tests on 28 metals, its plasma frequencies missed the measured ones by 13% in the median and were mostly too high, most of all in the magnets Fe and FeSn, at 1.7 and 2.6 times the measured."}, "notes": ["BoltzTraP2 interpolated the bands from 1403 irreducible k-points. The sums over the Fermi surface are at 300 K, without spin–orbit coupling. The plasma frequency is Drude's, unscreened. All electrons are taken to have one mean free path λ, which isn't calculated. Correlations that make electrons heavier are left out."], "structure": {"cell": {"a": 18.572, "b": 5.302, "c": 6.904, "beta": 100.19}, "sites": [["La", "4i", 0.0881, 0, 0.4304], ["La", "4i", 0.1561, 0, 0.9475], ["La", "4i", 0.2976, 0, 0.6904], ["La", "4i", 0.4714, 0, 0.2064], ["Rh", "2a", 0, 0, 0], ["Zn", "4i", 0.3033, 0, 0.2541]], "relaxed_in": "r²SCAN", "starting_structure": "a calculated one from the Alexandria database"}, "values": {"plasma_frequency_eV": 2.28, "rms_fermi_velocity_1e5_m_per_s": 2.7, "resistivity_times_mean_free_path_1e-16_ohm_m2": 27.7, "lowest_plasma_frequency_eV": 1.94, "highest_plasma_frequency_eV": 2.59, "resistivity_times_mean_free_path_along_best_axis_1e-16_ohm_m2": 21.5, "resistivity_times_mean_free_path_along_worst_axis_1e-16_ohm_m2": 36.5}, "ground_state": {"method": "r²SCAN", "program": "dft", "energy_above_hull_meV_per_atom": 39, "magnetic_order": "none"}, "notes_on_the_results": {"notes": ["The plasma frequency is 2.59 eV along b, 2.24 at 29° from c and 1.94 at 18° from [101], with a root mean square of 2.28. On their own k-mesh, these sums have 0.82 states per eV and atom at the Fermi level.", "The resistivity times λ is 21.5 × 10⁻¹⁶ Ω m² along b, 29.1 at 27° from [10−1] and 36.5 at 22° from [101], with a harmonic mean of 27.7."]}, "run_times": {"this_property": ["r²SCAN single point with band energies, 7 runs (11 atoms, 144 k-points): from 17 s (bands at 69 k-points) to 84 s (bands at 1,403 k-points) on 16 vCPUs (AMD EPYC), summing to 4.8 min.", "BoltzTraP2, band interpolation and Boltzmann transport, 4 runs (11 atoms): from 3 s (9 bands, 69 irreducible k-points) to 12 s (10 bands, 1,403 irreducible k-points) on 4 vCPUs (AMD EPYC), summing to 21 s.", "Together these used 78 vCPU-minutes."]}}